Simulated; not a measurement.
{"material": "amorphous Ti₀.₆Al₀.₄O₁.₁N₀.₄₇ on Si", "family": "amorphous insulators on silicon, germanium and other cubic channels", "design": {"channel": "Si", "host": "Ti", "guest": "Al", "share": 0.4, "nitrogen": 0.3}, "what": "one periodic stack of amorphous Ti₀.₆Al₀.₄O₁.₁N₀.₄₇ and Si(001), with two interfaces", "formula": "Al20Ti30N28O64Si88", "method": "A stack is periodic, with two abrupt interfaces on Si(001), and has no native oxide, interlayer, hydrogen or fixed charge. The insulator has just enough extra anions to take the electrons of the faces' cut bonds. The insulator was melted and quenched between the faces by the learned potential PET-MAD, with every mass set to 25 u, under restraints that keep the channel whole, its back bonds free of anions, the anions apart and the film unpolarised. Then r²SCAN relaxed it for up to about eight steps at one k-point, with the channel's inner planes held, and lined up the two sides by the potentials at their atoms. The insulator's edges are medians over 6 cells of the glass alone, which PET-MAD quenched and r²SCAN relaxed. They are from PBE0 with 1/ε∞ of exact exchange, in one snapshot of PET-MAD's zero-point and 300 K vibrations. The channel's edges are HSE06's at r²SCAN's lattice, with the valence edge raised as spin–orbit coupling raises r²SCAN's. The code is our DFT code, but for the channel's lattice and spin–orbit shift and the glass's ε∞, which are VASP's.", "check_against_measurements": {"summary": "This method failed its check, against internal photoemission from one group on 12 channels and photoemission from seven groups on silicon. Between channels, a change in the insulator's conduction edge over the channel's valence edge was 0.68 eV off (root mean square), where 0.5 was allowed and predicting no change gives 0.70. A change of insulator was 0.69 eV off for electrons, against 0.64, and 0.87 for holes, against 0.92. Without silica, both were about twice as far off as predicting no change. Against internal photoemission, the conduction edges of insulators other than silica lay 0.5 eV too low on silicon, on average, and 0.5 eV too high on germanium. Barriers for holes were 0.7 eV too high on average, and Al₂O₃'s and HfO₂'s on silicon 0.9 to 2.3 eV too high. Nine of the alloy channels weren't compared, SiGe among them. The channel's gap, which the barrier for electrons subtracts, is unchecked, as are the density, the permittivity and the bonds.", "properties": {}}, "caveats": ["The potential feels no long-range field, and it sets where the ions near the interface end up, and so the interface's dipole. Melting eight pairs again in r²SCAN moved their mean barriers by up to 0.7 eV, and the standard errors leave that out.", "A stack has a gap if r²SCAN gives it over 0.3 eV at its one k-point. The others are averaged in, and the mean is unsound if they are the majority.", "By our own rule, a cell is partly crystallised if its cations' strongest Bragg peak is over half a perfect crystal's. Glassy ones have 0.15 to 0.4 of it, and some lie between.", "The hybrid's gaps of these glasses can miss those of real films by about 2 eV either way. Silica's is 9.9 eV against a measured 8.9 (Afanas'ev and Stesmans, 2000)."], "against_photoemission": "This very pair wasn't compared. In the check's TiO₂ on Si, the barrier for holes is 1.13 eV above one group's measured value. Nitrogen moves the valence edge, and this design may miss by another amount.", "this_stack": {"electron_barrier_ev": null, "hole_barrier_ev": null, "r2scan_gap_at_one_k_point_ev": 0.139}, "mean_of_all_stacks": {"electron_barrier_ev": null, "hole_barrier_ev": null, "percent_with_a_gap": 10.0}, "partly_crystallised": false, "strongest_bragg_peak_of_the_cations": 0.313, "mean_atom_of_the_channel_faces": {"bonds_to_insulator_anions": 2.0, "bonds_to_insulator_cations": 0.062, "bonds_along_the_face": 0.0, "share_with_under_four_bonds": 0.0}, "largest_force_left_ev_angstrom": 0.048, "quench_ps": 14.4, "structure_from_learned_potential": {"lattice_angstrom": [[10.88, 0.0, 0.0], [0.0, 10.88, 0.0], [0.0, 0.0, 30.694]], "sites_fractional": [["Si", 0.9635, 0.9849, 0.4356], ["Si", 0.2726, 0.2673, 0.4454], ["Si", 0.0255, 0.5281, 0.4486], ["Si", 0.2399, 0.7296, 0.4415], ["Si", 0.5372, 0.0372, 0.4609], ["Si", 0.7376, 0.2252, 0.4382], ["Si", 0.4613, 0.4765, 0.4368], ["Si", 0.7695, 0.7721, 0.4478], ["Si", 0.1205, 0.3715, 0.403], ["Si", 0.3923, 0.1276, 0.4042], ["Si", 0.1259, 0.8765, 0.401], ["Si", 0.364, 0.6203, 0.3929], ["Si", 0.6151, 0.3661, 0.3983], ["Si", 0.8644, 0.1204, 0.3894], ["Si", 0.6132, 0.8758, 0.4076], ["Si", 0.8773, 0.6284, 0.4027], ["Si", 0.0003, 0.2513, 0.3543], ["Si", 0.2558, 0.0043, 0.3582], ["Si", 0.0006, 0.7511, 0.3556], ["Si", 0.2394, 0.4914, 0.3532], ["Si", 0.4974, 0.2461, 0.3529], ["Si", 0.7349, 0.9876, 0.354], ["Si", 0.4997, 0.7513, 0.3564], ["Si", 0.7488, 0.4996, 0.3578], ["Si", 0.125, 0.125, 0.3101], ["Si", 0.375, 0.375, 0.3101], ["Si", 0.125, 0.625, 0.3101], ["Si", 0.375, 0.875, 0.3101], ["Si", 0.625, 0.125, 0.3101], ["Si", 0.875, 0.375, 0.3101], ["Si", 0.625, 0.625, 0.3101], ["Si", 0.875, 0.875, 0.3101], ["Si", 0.0, 0.0, 0.2658], ["Si", 0.25, 0.25, 0.2658], ["Si", 0.0, 0.5, 0.2658], ["Si", 0.25, 0.75, 0.2658], ["Si", 0.5, 0.0, 0.2658], ["Si", 0.75, 0.25, 0.2658], ["Si", 0.5, 0.5, 0.2658], ["Si", 0.75, 0.75, 0.2658], ["Si", 0.125, 0.375, 0.2215], ["Si", 0.375, 0.125, 0.2215], ["Si", 0.125, 0.875, 0.2215], ["Si", 0.375, 0.625, 0.2215], ["Si", 0.625, 0.375, 0.2215], ["Si", 0.875, 0.125, 0.2215], ["Si", 0.625, 0.875, 0.2215], ["Si", 0.875, 0.625, 0.2215], ["Si", 0.0, 0.25, 0.1772], ["Si", 0.25, 0.0, 0.1772], ["Si", 0.0, 0.75, 0.1772], ["Si", 0.25, 0.5, 0.1772], ["Si", 0.5, 0.25, 0.1772], ["Si", 0.75, 0.0, 0.1772], ["Si", 0.5, 0.75, 0.1772], ["Si", 0.75, 0.5, 0.1772], ["Si", 0.125, 0.125, 0.1329], ["Si", 0.375, 0.375, 0.1329], ["Si", 0.125, 0.625, 0.1329], ["Si", 0.375, 0.875, 0.1329], ["Si", 0.625, 0.125, 0.1329], ["Si", 0.875, 0.375, 0.1329], ["Si", 0.625, 0.625, 0.1329], ["Si", 0.875, 0.875, 0.1329], ["Si", 0.0031, 0.9996, 0.0885], ["Si", 0.2507, 0.2479, 0.0869], ["Si", 0.0034, 0.5008, 0.0879], ["Si", 0.2508, 0.7479, 0.0869], ["Si", 0.5023, 0.0006, 0.0878], ["Si", 0.7508, 0.2443, 0.0921], ["Si", 0.4957, 0.5068, 0.0888], ["Si", 0.7493, 0.7487, 0.0874], ["Si", 0.1236, 0.3728, 0.0423], ["Si", 0.3843, 0.1282, 0.0419], ["Si", 0.1285, 0.8766, 0.0428], ["Si", 0.377, 0.6292, 0.0396], ["Si", 0.6226, 0.3685, 0.0525], ["Si", 0.8729, 0.1251, 0.0469], ["Si", 0.6214, 0.872, 0.0426], ["Si", 0.8823, 0.6288, 0.0431], ["Si", 0.969, 0.2685, 0.0015], ["Si", 0.2763, 0.9833, 0.0007], ["Si", 0.9813, 0.7799, 0.997], ["Si", 0.2668, 0.48, 0.9984], ["Si", 0.4885, 0.2843, 0.9998], ["Si", 0.7672, 0.9846, 0.0032], ["Si", 0.482, 0.7764, 0.9925], ["Si", 0.7685, 0.4688, 0.0124], ["O", 0.2205, 0.0472, 0.9575], ["Ti", 0.3453, 0.9312, 0.7553], ["N", 0.5563, 0.5325, 0.8886], ["O", 0.1858, 0.2328, 0.889], ["Al", 0.58, 0.8935, 0.8247], ["O", 0.6429, 0.6985, 0.5705], ["N", 0.425, 0.3217, 0.728], ["Al", 0.5263, 0.7814, 0.5983], ["O", 0.3164, 0.2106, 0.8064], ["O", 0.3283, 0.0719, 0.5863], ["N", 0.5403, 0.7366, 0.9426], ["O", 0.0599, 0.0115, 0.8803], ["Al", 0.2942, 0.6511, 0.571], ["N", 0.0559, 0.6913, 0.6924], ["O", 0.3912, 0.7947, 0.5666], ["Al", 0.2029, 0.1463, 0.6066], ["Al", 0.8157, 0.428, 0.6326], ["Ti", 0.7839, 0.165, 0.6837], ["Ti", 0.5596, 0.3484, 0.899], ["N", 0.5243, 0.4842, 0.7917], ["N", 0.8587, 0.8964, 0.4654], ["Ti", 0.3356, 0.4197, 0.5307], ["Ti", 0.0433, 0.7671, 0.7726], ["N", 0.4274, 0.3049, 0.5567], ["O", 0.5098, 0.7115, 0.6494], ["O", 0.8595, 0.8242, 0.6432], ["Ti", 0.8108, 0.972, 0.751], ["O", 0.5411, 0.5693, 0.4679], ["Ti", 0.1468, 0.541, 0.7226], ["Ti", 0.5891, 0.8446, 0.6893], ["O", 0.065, 0.1155, 0.6392], ["Al", 0.6104, 0.577, 0.8316], ["N", 0.0952, 0.2268, 0.7338], ["Ti", 0.5154, 0.369, 0.6713], ["O", 0.1873, 0.8495, 0.7647], ["O", 0.219, 0.1868, 0.4865], ["O", 0.3079, 0.6964, 0.8864], ["Ti", 0.388, 0.483, 0.7519], ["N", 0.764, 0.4602, 0.7487], ["N", 0.452, 0.0164, 0.5073], ["N", 0.8171, 0.0898, 0.6227], ["Al", 0.4641, 0.6924, 0.8902], ["Ti", 0.1079, 0.0926, 0.5195], ["Ti", 0.5972, 0.5825, 0.5223], ["Al", 0.1447, 0.7487, 0.648], ["Ti", 0.8759, 0.4851, 0.7917], ["Al", 0.2927, 0.2975, 0.8554], ["O", 0.213, 0.5253, 0.952], ["O", 0.1248, 0.4459, 0.6715], ["O", 0.2755, 0.4534, 0.8599], ["O", 0.0491, 0.6013, 0.8752], ["Al", 0.4698, 0.1404, 0.8233], ["O", 0.9133, 0.0146, 0.695], ["Al", 0.6977, 0.5662, 0.7076], ["Ti", 0.5423, 0.1207, 0.7329], ["N", 0.6052, 0.2073, 0.7908], ["Al", 0.0583, 0.8431, 0.5589], ["N", 0.9762, 0.4929, 0.5011], ["N", 0.0946, 0.2057, 0.5644], ["N", 0.8375, 0.8779, 0.8878], ["O", 0.9947, 0.8016, 0.8281], ["O", 0.2744, 0.6697, 0.6307], ["O", 0.1356, 0.63, 0.4586], ["N", 0.918, 0.42, 0.583], ["O", 0.6516, 0.3849, 0.6227], ["Ti", 0.8231, 0.0284, 0.5092], ["Ti", 0.1142, 0.1212, 0.9209], ["O", 0.5931, 0.1595, 0.5761], ["N", 0.3589, 0.0856, 0.7273], ["O", 0.8725, 0.8819, 0.9918], ["O", 0.9283, 0.7223, 0.5581], ["N", 0.301, 0.6058, 0.7176], ["Ti", 0.9408, 0.2274, 0.5916], ["O", 0.5841, 0.9143, 0.6267], ["Ti", 0.886, 0.7236, 0.6864], ["N", 0.6752, 0.434, 0.5331], ["O", 0.5524, 0.7358, 0.8414], ["O", 0.7188, 0.0422, 0.9577], ["Ti", 0.6109, 0.3669, 0.757], ["N", 0.6769, 0.1124, 0.4721], ["Al", 0.7772, 0.7686, 0.5463], ["O", 0.454, 0.8372, 0.7223], ["O", 0.3744, 0.3776, 0.9887], ["O", 0.7217, 0.916, 0.7961], ["Ti", 0.0307, 0.5511, 0.5541], ["Ti", 0.9424, 0.7224, 0.895], ["Al", 0.3415, 0.893, 0.5216], ["O", 0.1829, 0.9372, 0.5298], ["O", 0.7738, 0.568, 0.8264], ["O", 0.4474, 0.2475, 0.8694], ["O", 0.8666, 0.3743, 0.9896], ["O", 0.8937, 0.306, 0.8064], ["O", 0.4264, 0.5646, 0.5458], ["Ti", 0.6579, 0.6126, 0.9315], ["Ti", 0.6795, 0.0243, 0.5945], ["O", 0.955, 0.0351, 0.7887], ["Ti", 0.0693, 0.2695, 0.6769], ["O", 0.0892, 0.8717, 0.6179], ["O", 0.9866, 0.0883, 0.4757], ["O", 0.6659, 0.5138, 0.9768], ["O", 0.006, 0.2006, 0.9565], ["Al", 0.3975, 0.6089, 0.6679], ["N", 0.6604, 0.9971, 0.7116], ["O", 0.1471, 0.7028, 0.5554], ["O", 0.0232, 0.7497, 0.9471], ["O", 0.2275, 0.4225, 0.7617], ["O", 0.8147, 0.638, 0.9145], ["O", 0.3741, 0.8792, 0.9844], ["O", 0.694, 0.3108, 0.8716], ["N", 0.355, 0.3914, 0.4667], ["O", 0.3869, 0.4611, 0.6408], ["O", 0.7285, 0.7029, 0.495], ["O", 0.8413, 0.2092, 0.542], ["Al", 0.7531, 0.2258, 0.827], ["O", 0.0193, 0.5858, 0.7712], ["O", 0.9032, 0.8191, 0.7421], ["O", 0.7025, 0.7285, 0.7108], ["O", 0.5572, 0.274, 0.9526], ["O", 0.8153, 0.1014, 0.8572], ["O", 0.8272, 0.3217, 0.4644], ["O", 0.3226, 0.7823, 0.4806], ["O", 0.8133, 0.5632, 0.6658], ["Al", 0.4381, 0.1336, 0.5516], ["Ti", 0.2795, 0.2332, 0.7471], ["Ti", 0.7313, 0.0043, 0.8994], ["N", 0.8959, 0.2941, 0.661], ["N", 0.4517, 0.9812, 0.7999], ["Al", 0.2345, 0.4223, 0.6259], ["Al", 0.9639, 0.19, 0.7689], ["Ti", 0.2052, 0.5683, 0.8936], ["O", 0.2316, 0.2668, 0.6434], ["Ti", 0.9368, 0.9632, 0.8464], ["O", 0.5855, 0.9904, 0.8714], ["N", 0.2016, 0.4801, 0.5701], ["O", 0.8191, 0.1614, 0.7445], ["N", 0.6268, 0.2423, 0.6964], ["Al", 0.5917, 0.3286, 0.5715], ["N", 0.731, 0.9326, 0.5475], ["Ti", 0.947, 0.9802, 0.6402], ["O", 0.9685, 0.9842, 0.5513], ["N", 0.5436, 0.5075, 0.7025], ["Ti", 0.839, 0.3786, 0.5205]]}, "structure_after_r2scan": {"lattice_angstrom": [[10.88, 0.0, 0.0], [0.0, 10.88, 0.0], [0.0, 0.0, 30.694]], "sites_fractional": [["Si", 0.9671, 0.988, 0.4336], ["Si", 0.2749, 0.27, 0.4446], ["Si", 0.0295, 0.5312, 0.4484], ["Si", 0.2427, 0.7303, 0.4422], ["Si", 0.5394, 0.0388, 0.4585], ["Si", 0.7392, 0.229, 0.4367], ["Si", 0.4657, 0.4784, 0.4359], ["Si", 0.7722, 0.7745, 0.4456], ["Si", 0.1215, 0.3731, 0.4033], ["Si", 0.395, 0.1303, 0.404], ["Si", 0.1302, 0.8777, 0.4013], ["Si", 0.3659, 0.6223, 0.3931], ["Si", 0.6164, 0.3679, 0.3974], ["Si", 0.8662, 0.1234, 0.3883], ["Si", 0.6138, 0.8761, 0.4073], ["Si", 0.8807, 0.6294, 0.4025], ["Si", 0.0024, 0.2536, 0.3537], ["Si", 0.2579, 0.0058, 0.3578], ["Si", 0.0031, 0.7525, 0.3554], ["Si", 0.2409, 0.4928, 0.3533], ["Si", 0.4985, 0.2476, 0.3522], ["Si", 0.7359, 0.9887, 0.3536], ["Si", 0.5005, 0.7523, 0.3558], ["Si", 0.7507, 0.5008, 0.3572], ["Si", 0.125, 0.125, 0.3101], ["Si", 0.375, 0.375, 0.3101], ["Si", 0.125, 0.625, 0.3101], ["Si", 0.375, 0.875, 0.3101], ["Si", 0.625, 0.125, 0.3101], ["Si", 0.875, 0.375, 0.3101], ["Si", 0.625, 0.625, 0.3101], ["Si", 0.875, 0.875, 0.3101], ["Si", 0.0, 0.0, 0.2658], ["Si", 0.25, 0.25, 0.2658], ["Si", 0.0, 0.5, 0.2658], ["Si", 0.25, 0.75, 0.2658], ["Si", 0.5, 0.0, 0.2658], ["Si", 0.75, 0.25, 0.2658], ["Si", 0.5, 0.5, 0.2658], ["Si", 0.75, 0.75, 0.2658], ["Si", 0.125, 0.375, 0.2215], ["Si", 0.375, 0.125, 0.2215], ["Si", 0.125, 0.875, 0.2215], ["Si", 0.375, 0.625, 0.2215], ["Si", 0.625, 0.375, 0.2215], ["Si", 0.875, 0.125, 0.2215], ["Si", 0.625, 0.875, 0.2215], ["Si", 0.875, 0.625, 0.2215], ["Si", 0.0, 0.25, 0.1772], ["Si", 0.25, 0.0, 0.1772], ["Si", 0.0, 0.75, 0.1772], ["Si", 0.25, 0.5, 0.1772], ["Si", 0.5, 0.25, 0.1772], ["Si", 0.75, 0.0, 0.1772], ["Si", 0.5, 0.75, 0.1772], ["Si", 0.75, 0.5, 0.1772], ["Si", 0.125, 0.125, 0.1329], ["Si", 0.375, 0.375, 0.1329], ["Si", 0.125, 0.625, 0.1329], ["Si", 0.375, 0.875, 0.1329], ["Si", 0.625, 0.125, 0.1329], ["Si", 0.875, 0.375, 0.1329], ["Si", 0.625, 0.625, 0.1329], ["Si", 0.875, 0.875, 0.1329], ["Si", 0.0041, 0.9987, 0.089], ["Si", 0.2508, 0.2487, 0.0871], ["Si", 0.0014, 0.5012, 0.0865], ["Si", 0.2527, 0.7458, 0.0874], ["Si", 0.5012, 0.0021, 0.0882], ["Si", 0.7519, 0.2447, 0.0913], ["Si", 0.4979, 0.5053, 0.0889], ["Si", 0.7504, 0.7475, 0.0871], ["Si", 0.1282, 0.3756, 0.0417], ["Si", 0.3816, 0.1279, 0.0417], ["Si", 0.1287, 0.8737, 0.044], ["Si", 0.3813, 0.6289, 0.0399], ["Si", 0.6226, 0.3685, 0.0508], ["Si", 0.8786, 0.1262, 0.0467], ["Si", 0.6244, 0.8762, 0.044], ["Si", 0.8759, 0.6258, 0.0395], ["Si", 0.9783, 0.2671, 0.0014], ["Si", 0.2766, 0.9772, 0.0019], ["Si", 0.9816, 0.7815, 0.9977], ["Si", 0.2738, 0.4815, 0.9981], ["Si", 0.4882, 0.2806, 0.9998], ["Si", 0.771, 0.9864, 0.0043], ["Si", 0.4879, 0.7784, 0.9951], ["Si", 0.7664, 0.4598, 0.0068], ["O", 0.2175, 0.032, 0.9575], ["Ti", 0.3607, 0.9446, 0.755], ["N", 0.5727, 0.5496, 0.8876], ["O", 0.2287, 0.2326, 0.8955], ["Al", 0.6025, 0.9094, 0.8231], ["O", 0.6514, 0.7063, 0.5692], ["N", 0.4435, 0.332, 0.732], ["Al", 0.5371, 0.7885, 0.5981], ["O", 0.3392, 0.2188, 0.8101], ["O", 0.3336, 0.0734, 0.5842], ["N", 0.5526, 0.7411, 0.9456], ["O", 0.07, 0.0308, 0.8772], ["Al", 0.3088, 0.6532, 0.57], ["N", 0.0691, 0.6861, 0.6798], ["O", 0.4011, 0.7993, 0.566], ["Al", 0.2093, 0.1463, 0.606], ["Al", 0.8267, 0.4357, 0.6332], ["Ti", 0.7969, 0.1784, 0.6834], ["Ti", 0.5888, 0.366, 0.907], ["N", 0.5417, 0.5007, 0.7913], ["N", 0.8609, 0.8996, 0.4631], ["Ti", 0.3462, 0.4237, 0.5293], ["Ti", 0.0582, 0.7819, 0.7765], ["N", 0.436, 0.3083, 0.5559], ["O", 0.5268, 0.718, 0.6494], ["O", 0.8699, 0.8326, 0.6431], ["Ti", 0.8291, 0.9828, 0.7499], ["O", 0.5485, 0.568, 0.4673], ["Ti", 0.1625, 0.5554, 0.7191], ["Ti", 0.6012, 0.8538, 0.6895], ["O", 0.0779, 0.1202, 0.6415], ["Al", 0.6267, 0.5942, 0.8314], ["N", 0.1112, 0.2388, 0.7347], ["Ti", 0.5326, 0.3761, 0.6721], ["O", 0.204, 0.8592, 0.7676], ["O", 0.2207, 0.1894, 0.4859], ["O", 0.323, 0.7048, 0.887], ["Ti", 0.4039, 0.495, 0.7524], ["N", 0.78, 0.4718, 0.7481], ["N", 0.4561, 0.019, 0.5057], ["N", 0.8278, 0.0987, 0.6224], ["Al", 0.4792, 0.7048, 0.8915], ["Ti", 0.1103, 0.092, 0.5179], ["Ti", 0.6059, 0.5878, 0.5212], ["Al", 0.1521, 0.7419, 0.6315], ["Ti", 0.8915, 0.5003, 0.7903], ["Al", 0.3222, 0.3085, 0.8594], ["O", 0.22, 0.5316, 0.9519], ["O", 0.1443, 0.4481, 0.6709], ["O", 0.2822, 0.461, 0.8604], ["O", 0.0628, 0.6183, 0.8749], ["Al", 0.5071, 0.1473, 0.8306], ["O", 0.922, 0.023, 0.6946], ["Al", 0.7087, 0.5801, 0.7082], ["Ti", 0.5543, 0.1254, 0.7385], ["N", 0.6301, 0.2249, 0.7948], ["Al", 0.0602, 0.8518, 0.5577], ["N", 0.9811, 0.4941, 0.5011], ["N", 0.0975, 0.2043, 0.5643], ["N", 0.8406, 0.8959, 0.8886], ["O", 0.0025, 0.8162, 0.8307], ["O", 0.2968, 0.6681, 0.6292], ["O", 0.1383, 0.6326, 0.4607], ["N", 0.9269, 0.4291, 0.5829], ["O", 0.6643, 0.3824, 0.6237], ["Ti", 0.8234, 0.0318, 0.5053], ["Ti", 0.1316, 0.1273, 0.9211], ["O", 0.6001, 0.162, 0.5751], ["N", 0.3702, 0.0985, 0.7282], ["O", 0.8724, 0.8824, 0.9907], ["O", 0.9366, 0.7303, 0.5534], ["N", 0.3165, 0.6158, 0.7162], ["Ti", 0.9475, 0.2326, 0.5905], ["O", 0.5958, 0.9221, 0.6265], ["Ti", 0.9068, 0.7279, 0.6848], ["N", 0.6819, 0.4401, 0.5344], ["O", 0.5685, 0.7556, 0.8425], ["O", 0.723, 0.0471, 0.9587], ["Ti", 0.6265, 0.3742, 0.7587], ["N", 0.6793, 0.1158, 0.4707], ["Al", 0.7837, 0.7748, 0.5438], ["O", 0.461, 0.8488, 0.7201], ["O", 0.3814, 0.3805, 0.9855], ["O", 0.7488, 0.9263, 0.7978], ["Ti", 0.0336, 0.5495, 0.5548], ["Ti", 0.9553, 0.7371, 0.8951], ["Al", 0.3478, 0.8957, 0.5209], ["O", 0.1858, 0.934, 0.5274], ["O", 0.79, 0.5827, 0.825], ["O", 0.4796, 0.2728, 0.8709], ["O", 0.8726, 0.3684, 0.9883], ["O", 0.9088, 0.3207, 0.8064], ["O", 0.4376, 0.5679, 0.5451], ["Ti", 0.6721, 0.6207, 0.9319], ["Ti", 0.6907, 0.0305, 0.5939], ["O", 0.9691, 0.0485, 0.7888], ["Ti", 0.0854, 0.2749, 0.6768], ["O", 0.0959, 0.8878, 0.6159], ["O", 0.9891, 0.0918, 0.474], ["O", 0.6759, 0.4795, 0.963], ["O", 0.0191, 0.2052, 0.9553], ["Al", 0.4145, 0.6133, 0.6667], ["N", 0.6707, 0.0056, 0.7144], ["O", 0.1505, 0.7088, 0.5697], ["O", 0.0313, 0.7593, 0.9477], ["O", 0.2437, 0.4343, 0.7614], ["O", 0.8263, 0.6521, 0.9137], ["O", 0.3779, 0.8772, 0.985], ["O", 0.7204, 0.3303, 0.8776], ["N", 0.3594, 0.393, 0.466], ["O", 0.4018, 0.4602, 0.6413], ["O", 0.7334, 0.7065, 0.4933], ["O", 0.8466, 0.218, 0.5417], ["Al", 0.773, 0.2483, 0.8316], ["O", 0.0349, 0.605, 0.7678], ["O", 0.9295, 0.8284, 0.7401], ["O", 0.713, 0.7415, 0.7128], ["O", 0.5618, 0.2608, 0.9538], ["O", 0.8309, 0.1196, 0.8601], ["O", 0.8262, 0.3271, 0.4636], ["O", 0.3247, 0.7764, 0.4828], ["O", 0.8196, 0.5719, 0.6652], ["Al", 0.4446, 0.1361, 0.5498], ["Ti", 0.2949, 0.2479, 0.7523], ["Ti", 0.7393, 0.0231, 0.9004], ["N", 0.9111, 0.3027, 0.6609], ["N", 0.4858, 0.002, 0.7931], ["Al", 0.2505, 0.4256, 0.6242], ["Al", 0.9769, 0.2037, 0.7692], ["Ti", 0.2172, 0.5786, 0.894], ["O", 0.2416, 0.2705, 0.6404], ["Ti", 0.9426, 0.9805, 0.8463], ["O", 0.5935, 0.026, 0.8658], ["N", 0.2129, 0.484, 0.5681], ["O", 0.8358, 0.1719, 0.7432], ["N", 0.6407, 0.2508, 0.7], ["Al", 0.6, 0.3312, 0.5717], ["N", 0.7372, 0.9388, 0.5461], ["Ti", 0.9576, 0.9863, 0.6399], ["O", 0.9729, 0.9911, 0.5482], ["N", 0.5566, 0.5169, 0.7016], ["Ti", 0.8431, 0.3827, 0.5189]]}, "definitions": "The barrier for holes is the channel's valence edge less the insulator's, and that for electrons is the insulator's conduction edge less the channel's. By our own rule, the glass's valence edge passes over one filled level for every 20 anions, which in oxides usually puts it 0.2 to 0.7 eV under the highest, and with nitrogen can put it further. Its conduction edge passes over up to as many empty levels that are spread over fewer than ten atoms.", "notes_on_the_results": {"why_null": "Most of this design's stacks have no gap, so charge can cross their interfaces and pin the line-up. The mean barriers are left null, as are those of each stack with no gap."}, "run_times": ["r²SCAN and HSE06 on the channel's crystal in our DFT code (8 atoms): 26 s on 16 vCPUs (Intel Xeon).", "melt, quench and vibrations of the glass with PET-MAD, 6 runs (115 atoms): 2,040 to 2,178 s each on 4 vCPUs (AMD EPYC).", "r²SCAN relaxation of the glass in our DFT code, 6 runs (115 atoms): 214 to 501 s each on 16 vCPUs (AMD EPYC, Intel Xeon).", "levels of the glass in our DFT code, once with HSE06 and twice with dielectric-dependent PBE0, 6 runs (115 atoms): 278 to 1,029 s each on 16 vCPUs (AMD EPYC, Intel Xeon).", "melt and quench of the insulator on the channel with PET-MAD, 10 runs (230 atoms): 605 to 1,536 s each on 16 vCPUs (AMD EPYC, Intel Xeon).", "r²SCAN relaxation of the stack in our DFT code, 10 runs (230 atoms): 121 to 441 s each on 16 vCPUs (AMD EPYC, Intel Xeon)."]}